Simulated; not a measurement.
{"formula": "LaRhGa4", "space_group": "Pmma", "property": "electric field gradients and quadrupole couplings", "method": {"name": "r²SCAN", "program": "dft", "known_error": "In our tests on 74 crystals, 83 quadrupole couplings of various elements lay typically 10% from the measured ones, and within 25% four times in five, though small ones can be far off."}, "notes": ["The gradients are for atoms at rest. Vzz is the tensor's principal value of largest size. A coupling is the size of eQVzz/h, for the isotope's tabulated quadrupole moment Q (Stone, IAEA, INDC(NDS)-0833, 2021). A site's number counts its element's sites in the structure's order."], "caution": "Some of these results are doubtful; see the notes after them.", "values": {"sites": {"La": {"Vzz_1e21_V_per_m2": 4.71, "asymmetry": 0.89, "isotope": "139La", "quadrupole_coupling_size_MHz": 23.4, "highest_NQR_line_MHz": 4.6}, "Rh": {"Vzz_1e21_V_per_m2": -2.71, "asymmetry": 0.23}, "Ga1": {"Vzz_1e21_V_per_m2": -14.9, "asymmetry": 0.11, "Vzz_axis": "towards a neighbouring Rh", "isotope": "69Ga", "quadrupole_coupling_size_MHz": 61.4, "highest_NQR_line_MHz": 30.8}, "Ga2": {"Vzz_1e21_V_per_m2": 4.63, "asymmetry": 0.46, "Vzz_axis": "along a", "isotope": "69Ga", "quadrupole_coupling_size_MHz": 19.1, "highest_NQR_line_MHz": 9.9}, "Ga3": {"Vzz_1e21_V_per_m2": 6.82, "asymmetry": 0.83, "Vzz_axis": "at 83° to its shortest bond (to Rh)", "isotope": "69Ga", "quadrupole_coupling_size_MHz": 28.2, "highest_NQR_line_MHz": 15.6}}}, "structure": {"cell": {"a": 7.673, "b": 4.174, "c": 7.085}, "sites": [["La", "2e", 0.25, 0, 0.3736], ["Rh", "2e", 0.25, 0, 0.8052], ["Ga", "2a", 0, 0, 0], ["Ga", "2f", 0.25, 0.5, 0.0457], ["Ga", "4j", 0.065, 0.5, 0.6932]], "relaxed_in": "r²SCAN", "starting_structure": "a calculated one from the Alexandria database"}, "ground_state": {"method": "r²SCAN", "program": "dft", "energy_above_hull_meV_per_atom": 60, "magnetic_order": "none"}, "notes_on_the_results": {"notes": ["By Löwdin's projections, Ga1's p orbital along the axis of Vzz holds 0.79 electrons, and the two across it 0.61 each on average; Ga2's p orbital along the axis of Vzz holds 0.63 electrons, and the two across it 0.72 each on average; Ga3's p orbital along the axis of Vzz holds 0.63 electrons, and the two across it 0.75 each on average. These counts move charge from anions to cations, so they compare only between sites with like neighbours, and to about 0.03 electron. In our tests an imbalance of under 0.2 electron followed the gradient poorly.", "At La and Rh, a coarser mesh of k-points may change the gradient by up to a quarter, or by 0.04 × 10²¹ V/m² where it is small.", "Where the asymmetry is near 1, Vzz's sign and axis say little.", "The remaining notes are on the crystal's structure and ground state.", "Another structure of this formula, one from Alexandria in space group Cmcm, lies 16 meV per atom below the crystal."]}, "run_times": {"this_property": ["r²SCAN single point with electric field gradients, 2 runs (12 atoms): 12 s (400 k-points) and 28 s (792 k-points) on 16 vCPUs (Intel Xeon).", "r²SCAN single point (12 atoms, 400 k-points): 19 s on 16 vCPUs (Intel Xeon).", "Together these used 16 vCPU-minutes."]}}